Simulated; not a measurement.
{"formula": "Sr2CrSbO6", "space_group": "I4/m", "property": "effective masses", "method": {"name": "r²SCAN+U without spin–orbit coupling or phonons, as the bare bands' conductivity masses, averaged over each edge's carriers at 300 K", "program": "The DFT code and BoltzTraP2 26.3.1"}, "notes": ["A carrier's mass is the harmonic mean over directions.", "The distance to the next band is the least at one k-point, among the states within 0.1 eV of the edge.", "The moments are held in their order, which a real crystal may have lost at 300 K. Another order, even of nearly the same energy, can halve or double a heavy mass.", "These masses can depend strongly on the U, and with the same U two codes differed by a quarter in one of our tests. Real carriers in such a crystal may hop as small polarons, which are left out.", "The remaining notes are on the crystal's structure and ground state.", "In our tests on oxides, the gap in r²SCAN with a U missed measured ones by 0.5 eV on average, and was about as often too wide as too narrow.", "r²SCAN+U can choose the wrong magnetic order, or give one to a crystal that really has none."], "caution": "Some of these results are doubtful; see the notes after them.", "structure": {"cell": {"a": 5.545, "c": 7.963}, "sites": [["Sr", "4d", 0, 0.5, 0.25], ["Cr", "2a", 0, 0, 0], ["Sb", "2b", 0, 0, 0.5], ["O", "4e", 0, 0, 0.2514], ["O", "8h", 0.2138, 0.289, 0]], "relaxed_in": "r²SCAN+U (U = 1 eV on Cr)", "starting_structure": "a calculated one from the Materials Project"}, "values": {"electron_mass_mₑ": 0.77, "electron_masses_by_direction_mₑ": {"in the ab plane": 0.74, "along c": 0.84}, "electron_density_of_states_mass_mₑ": 0.77, "effective_density_of_conduction_states_at_300_K_per_cm3": 1.7e+19, "distance_to_the_next_conduction_band_of_its_spin_eV": 0.19, "hole_mass_mₑ": 4.2, "hole_masses_by_direction_mₑ": {"in the ab plane": 3.1, "along c": 15}, "hole_density_of_states_mass_mₑ": 4.1, "effective_density_of_valence_states_at_300_K_per_cm3": 2.1e+20, "distance_to_the_next_valence_band_of_its_spin_eV": 0.14}, "ground_state": {"method": "r²SCAN+U", "program": "dft", "energy_above_hull_meV_per_atom": 0, "magnetic_order": "antiferromagnetic"}, "notes_on_the_results": {"notes": ["The magnetic cell is twice as large as the crystal's primitive cell. That folds the bands, so the next band can be the same one, brought from another wavevector."], "on_the_method": {"known_error": "We have no test on magnets or on bands as narrow as its holes', whose masses depend strongly on the functional and the U, and whose real carriers often hop as small polarons."}}, "run_times": {"this_property": ["r²SCAN+U single point with band energies, 5 runs (20 atoms, 150 k-points, spin-polarised): from 14 s (bands at 40 k-points) to 44 s (bands at 236 k-points) on 16 vCPUs (AMD EPYC), summing to 2.7 min.", "BoltzTraP2, band interpolation and Boltzmann transport (20 atoms, 10 bands, 418 irreducible k-points): 8 s on 4 vCPUs (AMD EPYC).", "Together these used 43 vCPU-minutes."]}}